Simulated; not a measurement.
{"material": "amorphous SiO₂/largely crystalline HfO₂ with an oxide layer of 75% Mo and 25% Ti", "family": "dipole layers between amorphous silica and largely crystalline hafnia", "design": {"dopant": "Mo", "codopant": "Ti", "share": 25}, "added_cations_1e14_per_cm2": {"Mo": 5.44, "Ti": 1.81}, "method": "Learned potentials made this structure. NEP89 quenched the two films, and PET-MAD relaxed them, and then, with every mass set to 25 u, melted the middle of the stack at 5000 K, held it at 3200 K for 4.5 ps, cooled it to 1400 K in 9 ps and then to 100 K, and relaxed it. r²SCAN at 500 eV (PAW, Γ point, dipole correction) then relaxed it for up to 12 steps, towards 0.12 eV/Å. Atoms tagged 0 stayed where the potentials put them, and those tagged 2 moved as one body. The undoped stacks' and crystalline oxides' values were calculated beforehand in the DFT code, with the same PAW files. A threshold shift is the vacuum step of a blank, which is the same stack with a layer of HfO₂, less this stack's.", "check_against_measurements": "This method missed its check: for six elements, differences between mean shifts were 0.32 V off, where 0.25 was allowed and predicting no change gives 0.44. That supports a large change's direction, and not its size. The other quantities are unchecked. No measured shift was compared for Mo. Measured with Ti alone, in other stacks: about +0.25 V for 1 nm of its oxide (Maeng et al., Applied Physics Letters 96, 082905, 2010).", "limits": "There is no silicon channel, gate metal or fixed charge, and the layer was put at the interface by hand. The potentials have no explicit long-range electrostatics. PET-MAD's energies favour large dipoles more than r²SCAN's do, so it probably exaggerates differences between layers. The slab's free faces can set its gap. The melt's height is fixed by an assumed volume for each oxide, which the added thickness mostly repeats.", "note": "This is one small glass. Its step scatters from glass to glass by 0.6 to 1.2 V, depending on the layer, so only the mean of many is a prediction. A state's shares are as the DFT code divides it among the atoms, and another division would give other shares.", "zero_of_the_shifts": "The blank only adds HfO₂ to HfO₂, which should shift nothing, yet its vacuum step lies 0.26 ± 0.05 V from that of the stack with no layer, for an unknown cause. So the zero of these shifts is unsure by about that much, and those from the blank were mostly more negative than the measured ones.", "threshold_shift_of_all_cells_V": {"mean": -0.298, "standard_error": 0.073, "cells": 119, "mean_from_the_stack_with_no_layer": -0.015}, "r2SCAN": {"vacuum_step_hafnia_less_silica_eV": 0.098, "slab_gap_eV": 0.613, "highest_filled_state_shares": {"Si": 0.0, "O": 0.94, "Hf": 0.06, "Mo": 0.0, "Ti": 0.0}, "lowest_empty_state_shares": {"Si": 0.03, "O": 0.38, "Hf": 0.0, "Mo": 0.59, "Ti": 0.0}, "threshold_shift_V": -1.699, "largest_force_left_eV_per_angstrom": 0.085, "dopants": {"Mo": {"effective_coordination_number": 3.83, "oxygen_bond_angstrom": 1.785, "share_of_its_oxygens_on_Si": 0.23, "share_of_its_oxygens_on_Hf": 0.5}, "Ti": {"effective_coordination_number": 4.11, "oxygen_bond_angstrom": 1.83, "share_of_its_oxygens_on_Si": 0.62, "share_of_its_oxygens_on_Hf": 0.25}}, "Si_O_Si_bridges": 42, "oxygens_on_one_Si": 12, "O_O_bonds": 0}, "structure_from_the_learned_potentials": {"cell_angstrom": [10.5, 10.5, 30.0], "elements": "Si Si Si Si O Si O O O O O O O O Si O Si O O O O Si Si O Si O Si Si O Si O Si O O Si O O Si Si O Si O O O Si O Si O O O O O O O O Si O O O Si O O O O O O Si O O O Si O O O O Hf Hf Hf O O Hf O Hf O Hf O O Hf O O Hf Hf O O Hf Hf O O Hf Hf O O O O Hf O O Hf O Hf O O Hf O O O O O O O Hf O O O O Hf Hf O O O O O Hf Hf O O O O O O O O Hf Hf O O Mo O Ti Mo Mo O O O Mo O O Ti O Mo O O O Mo O O O O O O O O O O", "tags": "101101010100101010011001100100000010100100011100110111110010110101011110122222222111122111122121111111221112212121212212111211212211122212122222111111111111111111111111111111", "positions_angstrom": [[2.23, 1.122, 12.713], [0.029, 0.477, 6.066], [3.775, 3.491, 12.054], [1.213, 1.136, 9.687], [0.359, 4.674, 5.427], [8.904, 2.357, 10.78], [9.82, 3.483, 7.449], [8.437, 9.902, 9.513], [0.684, 6.24, 7.637], [7.757, 1.244, 11.09], [0.181, 1.954, 5.415], [3.672, 9.9, 7.718], [8.849, 7.523, 13.118], [10.15, 7.222, 5.438], [4.295, 4.064, 9.28], [7.643, 7.976, 5.516], [10.276, 6.149, 8.975], [6.54, 6.491, 7.314], [8.519, 3.264, 5.146], [3.238, 9.233, 10.128], [8.478, 9.421, 14.385], [5.299, 6.483, 8.326], [2.772, 0.63, 7.117], [4.605, 4.586, 12.864], [7.233, 10.321, 10.524], [7.267, 3.893, 7.368], [9.726, 9.904, 8.587], [1.9, 5.068, 10.502], [4.418, 3.445, 7.818], [9.18, 8.419, 5.943], [9.658, 9.838, 5.267], [4.358, 3.107, 6.247], [4.987, 6.878, 5.235], [2.139, 1.494, 8.345], [5.316, 7.963, 15.084], [1.559, 10.446, 6.275], [1.026, 8.816, 11.86], [0.732, 6.16, 6.007], [6.57, 6.749, 5.726], [5.192, 7.974, 8.942], [3.713, 6.039, 5.898], [9.44, 8.628, 7.562], [3.912, 6.239, 7.502], [4.467, 3.142, 10.603], [4.52, 9.424, 9.099], [10.493, 7.597, 9.713], [8.556, 4.02, 8.323], [9.779, 0.637, 7.511], [3.445, 2.174, 12.902], [6.178, 8.209, 13.744], [2.232, 6.563, 5.505], [10.282, 1.811, 10.021], [5.33, 5.318, 9.433], [7.252, 9.315, 11.772], [8.201, 3.243, 9.644], [7.622, 8.646, 13.201], [7.074, 5.351, 5.075], [8.817, 5.601, 8.646], [2.751, 10.195, 13.171], [9.993, 3.36, 5.838], [0.356, 5.069, 10.066], [2.381, 4.726, 14.712], [3.708, 4.437, 5.55], [0.705, 10.021, 9.356], [3.584, 1.677, 6.158], [2.294, 4.202, 11.776], [7.146, 3.866, 5.744], [2.741, 4.524, 9.26], [2.009, 1.132, 11.065], [5.755, 10.324, 9.74], [9.653, 8.221, 14.476], [5.812, 2.971, 5.514], [7.23, 5.52, 17.351], [0.738, 6.7, 24.872], [7.742, 6.7, 24.865], [4.241, 0.081, 23.394], [5.991, 2.746, 24.495], [7.741, 0.083, 23.396], [5.991, 4.216, 23.102], [9.493, 6.745, 22.909], [9.49, 2.745, 24.501], [4.018, 8.913, 15.14], [0.638, 9.728, 19.553], [8.024, 9.977, 17.377], [7.795, 9.473, 19.478], [5.992, 6.744, 22.909], [9.492, 4.217, 23.111], [2.656, 7.194, 20.968], [7.643, 0.296, 21.245], [4.181, 5.605, 21.29], [9.374, 1.664, 20.858], [7.742, 5.331, 23.392], [7.737, 3.893, 24.922], [0.752, 5.646, 21.181], [0.741, 5.333, 23.397], [5.995, 7.129, 20.871], [0.956, 8.251, 20.88], [8.987, 1.324, 15.703], [0.59, 5.517, 15.329], [0.857, 4.627, 19.375], [7.712, 4.924, 13.878], [5.983, 5.659, 19.488], [2.488, 1.497, 22.912], [2.49, 9.469, 23.111], [7.616, 4.292, 19.365], [0.136, 2.994, 20.241], [0.869, 1.539, 13.536], [0.739, 0.083, 23.398], [5.993, 1.494, 22.912], [5.918, 1.693, 20.722], [2.487, 6.748, 22.914], [2.489, 3.339, 19.352], [4.241, 5.332, 23.393], [0.034, 5.505, 13.343], [4.243, 6.698, 24.867], [2.54, 6.062, 19.281], [9.49, 9.468, 23.106], [4.242, 3.891, 24.92], [4.254, 2.898, 21.062], [5.992, 9.466, 23.105], [4.232, 4.353, 19.631], [1.137, 1.347, 16.431], [0.724, 0.489, 21.3], [0.74, 1.451, 24.872], [9.463, 0.364, 19.346], [9.423, 6.881, 20.752], [2.491, 2.745, 24.498], [9.421, 5.391, 19.269], [7.739, 9.142, 24.922], [0.738, 9.143, 24.923], [7.78, 5.59, 21.228], [4.307, 8.186, 20.85], [2.612, 1.581, 20.7], [2.49, 7.996, 24.499], [4.242, 9.14, 24.921], [0.741, 3.894, 24.925], [1.12, 5.424, 17.396], [7.741, 1.451, 24.871], [6.414, 7.946, 18.912], [4.24, 1.449, 24.866], [2.491, 4.218, 23.108], [9.49, 1.496, 22.915], [5.991, 7.994, 24.495], [9.49, 7.995, 24.495], [2.98, 7.217, 13.215], [6.257, 1.443, 16.259], [8.877, 5.041, 12.66], [2.308, 6.667, 10.649], [2.473, 8.675, 14.153], [1.606, 8.332, 10.395], [2.308, 7.071, 17.51], [9.761, 7.032, 15.547], [9.222, 3.209, 12.091], [7.739, 2.883, 20.833], [0.073, 1.895, 15.251], [1.282, 8.374, 18.021], [8.253, 2.744, 18.08], [3.656, 5.679, 14.01], [6.558, 0.688, 18.985], [5.868, 6.558, 17.595], [9.457, 8.309, 19.308], [4.508, 5.356, 17.599], [6.247, 7.988, 16.414], [7.506, 1.188, 17.348], [7.718, 8.156, 21.113], [3.884, 7.759, 17.738], [2.081, 7.102, 15.704], [4.273, 0.455, 21.22], [2.235, 0.337, 19.235], [10.344, 3.646, 15.516], [5.815, 3.189, 19.179], [0.616, 8.912, 14.408], [8.2, 5.774, 11.279], [4.889, 6.377, 15.17]]}, "structure_after_r2SCAN": {"cell_angstrom": [10.5, 10.5, 30.0], "elements": "Si Si Si Si O Si O O O O O O O O Si O Si O O O O Si Si O Si O Si Si O Si O Si O O Si O O Si Si O Si O O O Si O Si O O O O O O O O Si O O O Si O O O O O O Si O O O Si O O O O Hf Hf Hf O O Hf O Hf O Hf O O Hf O O Hf Hf O O Hf Hf O O Hf Hf O O O O Hf O O Hf O Hf O O Hf O O O O O O O Hf O O O O Hf Hf O O O O O Hf Hf O O O O O O O O Hf Hf O O Mo O Ti Mo Mo O O O Mo O O Ti O Mo O O O Mo O O O O O O O O O O", "tags": "101101010100101010011001100100000010100100011100110111110010110101011110122222222111122111122121111111221112212121212212111211212211122212122222111111111111111111111111111111", "positions_angstrom": [[2.341, 1.055, 12.736], [0.029, 0.477, 6.066], [3.808, 3.435, 11.996], [1.232, 1.118, 9.716], [0.359, 4.674, 5.427], [8.934, 2.377, 10.815], [9.82, 3.483, 7.449], [8.432, 9.904, 9.499], [0.684, 6.24, 7.637], [7.794, 1.247, 11.101], [0.181, 1.954, 5.415], [3.672, 9.9, 7.718], [9.112, 7.519, 13.178], [10.15, 7.222, 5.438], [4.331, 4.075, 9.275], [7.643, 7.976, 5.516], [10.285, 6.124, 8.985], [6.54, 6.491, 7.314], [8.519, 3.264, 5.146], [3.204, 9.167, 10.115], [8.676, 9.403, 14.452], [5.299, 6.483, 8.326], [2.772, 0.63, 7.117], [4.658, 4.591, 12.679], [7.282, 10.301, 10.585], [7.267, 3.893, 7.368], [9.726, 9.904, 8.587], [1.914, 5.051, 10.536], [4.418, 3.445, 7.818], [9.18, 8.419, 5.943], [9.658, 9.838, 5.267], [4.358, 3.107, 6.247], [4.987, 6.878, 5.235], [2.139, 1.494, 8.345], [5.575, 7.837, 15.112], [1.559, 10.446, 6.275], [0.951, 8.947, 11.876], [0.732, 6.16, 6.007], [6.57, 6.749, 5.726], [5.182, 7.971, 8.934], [3.713, 6.039, 5.898], [9.44, 8.628, 7.562], [3.912, 6.239, 7.502], [4.46, 3.068, 10.527], [4.516, 9.415, 9.124], [10.531, 7.58, 9.711], [8.556, 4.02, 8.323], [9.779, 0.637, 7.511], [3.554, 2.125, 12.87], [6.44, 8.092, 13.77], [2.232, 6.563, 5.505], [10.31, 1.804, 10.052], [5.39, 5.308, 9.418], [7.457, 9.302, 11.827], [8.238, 3.239, 9.65], [7.856, 8.616, 13.252], [7.074, 5.351, 5.075], [8.817, 5.601, 8.646], [2.906, 10.14, 13.184], [9.993, 3.36, 5.838], [0.4, 5.019, 10.017], [2.582, 4.818, 14.748], [3.708, 4.437, 5.55], [0.71, 10.005, 9.348], [3.584, 1.677, 6.158], [2.288, 4.083, 11.74], [7.146, 3.866, 5.744], [2.823, 4.658, 9.29], [2.049, 1.055, 11.081], [5.762, 10.263, 9.835], [9.874, 8.227, 14.562], [5.812, 2.971, 5.514], [7.867, 5.726, 17.739], [1.203, 6.876, 25.154], [8.206, 6.876, 25.147], [4.706, 0.257, 23.676], [6.455, 2.922, 24.777], [8.206, 0.259, 23.678], [6.455, 4.392, 23.384], [9.958, 6.921, 23.191], [9.955, 2.921, 24.783], [4.338, 8.87, 15.177], [1.102, 9.893, 19.831], [8.405, 10.14, 17.632], [8.263, 9.648, 19.732], [6.457, 6.92, 23.191], [9.956, 4.392, 23.393], [3.09, 7.3, 21.219], [8.125, 0.457, 21.521], [4.612, 5.759, 21.557], [9.844, 1.808, 21.14], [8.206, 5.507, 23.674], [8.202, 4.069, 25.204], [1.263, 5.793, 21.437], [1.206, 5.509, 23.679], [6.425, 7.297, 21.161], [1.41, 8.395, 21.143], [9.273, 1.404, 15.85], [0.881, 5.567, 15.555], [1.31, 4.776, 19.628], [7.776, 5.034, 13.848], [6.454, 5.803, 19.818], [2.952, 1.672, 23.194], [2.954, 9.645, 23.393], [8.096, 4.472, 19.697], [0.551, 3.161, 20.469], [1.025, 1.522, 13.591], [1.204, 0.259, 23.68], [6.457, 1.669, 23.194], [6.392, 1.861, 21.019], [2.952, 6.923, 23.196], [2.951, 3.498, 19.651], [4.706, 5.508, 23.675], [0.171, 5.397, 13.555], [4.707, 6.874, 25.15], [2.999, 6.218, 19.452], [9.954, 9.644, 23.388], [4.706, 4.067, 25.202], [4.725, 3.069, 21.345], [6.456, 9.641, 23.387], [4.708, 4.493, 19.909], [1.441, 1.122, 16.44], [1.186, 0.649, 21.569], [1.205, 1.627, 25.154], [9.925, 0.522, 19.601], [9.897, 7.058, 21.031], [2.955, 2.921, 24.78], [9.902, 5.576, 19.572], [8.204, 9.318, 25.204], [1.202, 9.319, 25.205], [8.264, 5.754, 21.52], [4.728, 8.319, 21.068], [3.086, 1.732, 20.979], [2.954, 8.172, 24.781], [4.706, 9.316, 25.204], [1.206, 4.069, 25.207], [1.503, 5.536, 17.596], [8.206, 1.626, 25.153], [6.834, 8.115, 19.112], [4.705, 1.625, 25.149], [2.956, 4.394, 23.391], [9.955, 1.672, 23.197], [6.456, 8.17, 24.777], [9.954, 8.17, 24.777], [3.068, 7.283, 13.257], [6.619, 1.692, 16.579], [9.053, 5.083, 12.743], [2.202, 6.656, 10.847], [2.704, 8.679, 14.306], [1.57, 8.322, 10.483], [2.678, 7.211, 17.691], [9.99, 7.048, 15.643], [9.275, 3.234, 12.114], [8.218, 3.039, 21.124], [0.376, 1.878, 15.376], [1.741, 8.542, 18.288], [8.689, 2.876, 18.332], [3.82, 5.7, 13.907], [6.989, 0.849, 19.282], [6.443, 6.695, 17.884], [9.912, 8.473, 19.577], [5.162, 5.466, 17.829], [6.573, 7.816, 16.4], [7.884, 1.365, 17.634], [8.151, 8.314, 21.341], [4.281, 7.818, 17.778], [2.302, 7.23, 15.887], [4.74, 0.62, 21.498], [2.688, 0.511, 19.503], [10.823, 3.616, 15.793], [6.306, 3.354, 19.486], [0.825, 8.921, 14.453], [8.562, 5.858, 11.294], [5.042, 6.307, 15.053]]}, "run_times": ["melt and quench of 2 cells with the learned potential PET-MAD, 64 runs (174 atoms): 2,381 to 6,620 s each on 4 vCPUs (AMD EPYC, Intel Xeon).", "r²SCAN relaxation, 127 runs (174 atoms): 99 to 1,526 s each on 16 vCPUs (AMD EPYC, Intel Xeon).", "HSE06 single point, 4 runs (174 atoms): 614 to 946 s each on 16 vCPUs (AMD EPYC, Intel Xeon)."]}